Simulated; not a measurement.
{"formula": "Cu2CdGeS4", "space_group": "Pmn2_1", "property": "point defect", "of": {"defect": "Mg on Cu's site"}, "method": {"name": "HSE06 supercell at one k-point, with the atoms held where r²SCAN left them after a search in PBEsol, and corrected for its size", "program": "VASP 6.6.1, with our DFT code for the band gap and the permittivities, and pydefect 0.10.1 for the correction", "known_error": "Twenty donors' levels were 0.13 eV from measured ones on average, but the eight deeper than 0.1 eV were 0.3 off and the worst 1.2."}, "notes": ["Charges from +1 to −1 were calculated, in a supercell of 64 atoms whose images lie 11.9 Å apart. There, at one mean-value k-point, away from Γ, VASP relaxed eight defect structures with PBEsol, and then, with r²SCAN, the best at each charge that the defect held. A relaxation stops, often at its first step in the second functional, once it is predicted to gain under 4 meV more in the first or 8 meV in the second, and that gain is counted. One that runs out of steps may have up to 50 meV left. The size correction (after Kumagai and Oba) uses a static permittivity of 9.8 to 10.7 by axis.", "A DX centre isn't ruled out, since the search has missed that deep state of charge −1 in other such donors. Only the nearest neighbours are listed, so longer bonds may be left out.", "A shallow level's depth isn't the hybrid's own, since the model takes its mass and permittivity from the study in r²SCAN.", "The remaining notes are on the crystal's structure and ground state.", "r²SCAN puts Cu's and Ag's filled d levels too high, so such a compound's gap is typically 0.6 to 1.1 eV too narrow, and can close."], "caution": "Some of these results are doubtful; see the notes after them.", "structure": {"cell": {"a": 7.698, "b": 6.536, "c": 6.293}, "sites": [["Cu", "4b", 0.2494, 0.172, 0], ["Cd", "2a", 0, 0.3423, 0.498], ["Ge", "2a", 0, 0.6776, 0.9958], ["S", "2a", 0, 0.3451, 0.9027], ["S", "2a", 0, 0.7047, 0.3523], ["S", "4b", 0.2304, 0.8449, 0.863]], "relaxed_in": "r²SCAN", "starting_structure": "a measured one from the Crystallography Open Database"}, "values": {"host_band_gap_eV": 1.67, "stable_charges": [1, 0], "transition_levels": [{"charges": "+1/0", "above_valence_band_eV": 1.65, "below_conduction_band_eV": 0.02, "kind": "shallow donor"}]}, "ground_state": {"method": "r²SCAN", "program": "our DFT code", "energy_above_hull_meV_per_atom": 0, "magnetic_order": "none"}, "notes_on_the_results": {"notes": ["VASP then ran HSE06 on two of the defect's structures and on the perfect cell, with the atoms held. Those are the states that were stable in r²SCAN or might become so, and the hybrid hasn't tested any other charge. The valence-band top is the perfect cell's highest level, moved by r²SCAN's step from its k-point to the true top, and the gap of 1.7 eV is HSE06's by our DFT code.", "As the Fermi level rises through the gap, the defect's charge goes from +1 to 0. (+1/0) is shallow: no deeper state of its electron was found, and a hydrogen-like model with a calculated band mass of 0.17 free-electron masses binds it by roughly 0.022 eV. No negative state was found to be stable in the gap.", "Counting from the valence-band top, the study from r²SCAN's energies, in the same gap, has (+1/0) shallow, about 0.022 eV from the conduction-band bottom by a hydrogen-like model.", "At a charge of +1, it has 4 S at 2.42 Å, where Cu had 4 S at 2.30 Å.", "In HSE06 some of the charge is in a band at a charge of 0, so that state is left out.", "These further numbers aren't settled. A state at a charge of 0 isn't counted, since some of the charge is in a band. If it is counted, then by HSE06's own states, at +1 and 0, (+1/0) lies 0.44 eV inside the conduction band. The energy of so spread an electron depends on the cell. At its one k-point, the perfect crystal's lowest empty level lies 0.69 eV above the conduction-band bottom, and the electron gains up to 0.10 eV by exchange with itself."]}, "run_times": {"this_property": ["Our DFT code, r²SCAN single point (16 atoms, 36 k-points): 9 s on 4 vCPUs (AMD EPYC).", "Our DFT code, HSE06 single point (16 atoms, 54 k-points): 75 s on 16 vCPUs (AMD EPYC).", "Our DFT code, r²SCAN single point with band energies (16 atoms, 64 k-points, bands at 4 k-points): 14 s on 4 vCPUs (AMD EPYC).", "Our DFT code, r²SCAN DFPT Γ-point phonons, permittivity and Born charges with their ground state (16 atoms, 72 k-points, 504-point k-mesh for the density and further k-points of its own for the field's response): 3.0 min on 16 vCPUs (AMD EPYC).", "pydefect, finite-size charge corrections, 14 runs: 2 s each on 4 vCPUs, summing to 28 s.", "Its runs, timed or not, include those on the perfect crystal, and the semilocal search for the defect's structures."]}}